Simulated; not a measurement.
{"formula": "Nb2CS", "space_group": "P6_3/mmc", "property": "Bader charges", "method": {"name": "r²SCAN, with Bader's analysis of the density", "program": "our DFT code", "known_error": "In our tests on over 100 crystals, our DFT code's and VASP's mean charges of an element differed by 0.01 e in the median, and by about 0.3 e at most, in perchlorates, where our DFT code's match a calculation with all the electrons."}, "notes": ["A Bader charge is not an oxidation state: in a salt it's usually smaller, and in an alloy it also counts how the atoms share the space.", "Our own script averages the atoms' charges, and gives any maximum of the density on a bond between two like atoms of a non-metal or metalloid to those atoms.", "Electrons between the atoms, as in an electride, count as an atom's unless the density has a maximum there."], "structure": {"cell": {"a": 3.327, "c": 11.53}, "sites": [["Nb", "4f", "1/3", "2/3", 0.594], ["C", "2a", 0, 0, 0], ["S", "2c", "1/3", "2/3", 0.25]], "relaxed_in": "r²SCAN", "starting_structure": "a calculated one from the Materials Project"}, "values": {"mean_charges_e": {"Nb": 1.57, "C": -1.88, "S": -1.25}, "mean_basin_volumes_Å3": {"Nb": 12.2, "C": 11.6, "S": 19.2}}, "ground_state": {"method": "r²SCAN", "program": "our DFT code", "energy_above_hull_meV_per_atom": 17, "magnetic_order": "none"}, "run_times": {"this_property": ["Our DFT code, r²SCAN single point with Bader charges (8 atoms, 1,125 k-points): 21 s on 4 vCPUs (AMD EPYC)."]}}